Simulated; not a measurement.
{"compound": "Zr(mmp)2(OtBu)2", "formula": "C18H40O6Zr", "g_per_mol": 443.7, "ligands_with_charges_guessed_from_their_bond_lengths": {"mmp": "COCC(C)(C)[O-], bound by 2 O", "OtBu": "CC(C)(C)[O-], bound by 1 O"}, "crystal": "The start is a measured structure (at 150 K, Williams et al., 2002, doi:10.1039/b109994a; COD 7204313). Some of its sites were disordered, and only one of each was kept. As it's used here, it's in P2_12_12_1 and is made of molecules, with 4 C18H40O6Zr in a primitive cell.", "method": "Plane-wave PAW DFT in VASP 6.6.1, at 520 eV, without spin–orbit coupling. rev-vdW-DF2 relaxed the crystal, with its cell and in its starting symmetry unless a mode at Γ proved clearly unstable, and the free molecule. r²SCAN-D4, r²SCAN+rVV10 and, in all but the dearest crystals, PBE0-D4 are single points on those structures. The compound is taken to stay this crystal and to evaporate whole: melting, other crystal forms, the loss of a ligand and decomposition weren't calculated, so a value doesn't show that it can be sublimed. Each molecule is in a cube that keeps it over 9 Å from its images, with a dipole correction. The crystal's k-mesh is 2×2×1 for its energies, in a primitive cell of 9.9×10.7×21.5 Å, and repeats over at least 10.5 Å for its relaxation. PBE0's exact exchange is cut off at 7 Å in both phases. No larger or smaller molecule was tried in the vapour. Its vibrations weren't calculated, so it has no vapour pressure, and the crystal's stability is untested.", "known_errors": ["In a check against measurements, rev-vdW-DF2 met our marks for enthalpies and temperatures, but missed our mark for changes between like compounds. They're mostly halides, carbonyls, cyclopentadienyls and β-diketonates, with no amide or alkoxide. Some vibrations, single points and gases' shapes were redone after its first scores.", "On 69 measured crystals the enthalpy's mean error was 13% in rev-vdW-DF2, 13% in r²SCAN-D4, 19% in r²SCAN+rVV10 and 11% in PBE0-D4, with biases of +8%, +3%, +17% and +3%. Part of that is the measurements', as two of one compound differ by 13% on average, in the 39 that have several. In rev-vdW-DF2 the change between 92 like pairs was off by 14 kJ/mol (81% of its mean size), with the right sign in 40 of the 53 changes of 10 kJ/mol or more.", "On 29, the kelvins at which a measured pressure is reached were off by 8%, 12%, 8% and 12%, in that order of methods, and the pressures by a mean 1.0, 1.6, 1.0 and 1.7 powers of ten. For the 16 metal-organics, hypothetical packings included, log10 of the calculated pressure over the measured one averaged +1.2, +1.9, +0.1 and +2.4, and 9 M(acac)3's entropies of sublimation were 12 to 20% too high, which r²SCAN+rVV10's high enthalpies offset.", "Hypothetical packings were off by 24% in 25 enthalpies and 15% in 6 temperatures, in rev-vdW-DF2. The worst temperature, ZrBr4's, was off by -44%.", "A second DFT program, our DFT code, repeated 44 early crystals' static energies on the same structures. It differed by a mean 1.5% in r²SCAN+rVV10, but was always lower in rev-vdW-DF2: by 4 to 7% for compounds with carbon, and by up to 18% for halides.", "In small crystals, 680 eV (six tested) or finer grids (five) moved the static energies by 0.6% at most. Another 3 Å on the least vacuum and the mesh's least repeat (eleven) moved them by up to 0.3%, or 2% in SbI3. A larger cell for the vibrations moved six crystals' entropies by up to 1.6%, and their lowest optical modes by up to 7%, but in 39 whose first cell had forces of over 0.04 eV/Å it moved the entropy by up to 6%, and in 17 of those a low mode by 10 to 58%. ", "For a random 30 early molecules of over 35 atoms, a longer search of the gas's shapes, from another seed, gained at most 0.6 kJ/mol (0.3% of the static energy). "], "spin": {"net_unpaired_electrons": "0", "about": "No other spin of the crystal's own molecule was calculated."}, "sublimation": [{"change": "Zr(mmp)2(OtBu)2, crystal → Zr(mmp)2(OtBu)2, gas", "static_energy_kJ_per_mol": {"rev-vdW-DF2": 130.5, "r²SCAN-D4": 115.5, "r²SCAN+rVV10": 135.2, "PBE0-D4": 108.8, "range": "26.4 kJ/mol, 22% of their mean size"}, "enthalpy_at_298_K_kJ_per_mol_guessed_as_2RT_less": {"rev-vdW-DF2": 125.5, "r²SCAN-D4": 110.6, "r²SCAN+rVV10": 130.3, "PBE0-D4": 103.8, "range": "26.5 kJ/mol, 23% of their mean size"}}], "parts_of_the_first_static_energy_kJ_per_mol": {"parting_the_rigid_molecules_in_rev-vdW-DF2": 139.9, "their_relaxing_in_the_gas_in_rev-vdW-DF2": -9.4, "the_D4_term_of_r²SCAN-D4": 79.1, "the_D4_term_of_PBE0-D4": 123.7}, "in_rev-vdW-DF2": {"mean_bonds_Å": {"measured": {"Zr–O": 2.122}, "relaxed_crystal": {"Zr–O": 2.146}, "gas": {"Zr–O": 2.142}}, "crystal": {"density_g_per_cm3": 1.293, "short_contacts_between_molecules_Å": {"H···H": 2.21, "C···H": 2.82, "O···H": 2.65}, "space_group": "P2_12_12_1", "hall_symbol": "P 2ac 2ab", "cell_Å_and_degrees": [9.896, 10.727, 21.473, 90.0, 90.0, 90.0], "fractional_sites": "Zr 0.8874 0.1239 0.8668; O 0.7907 0.0726 0.7909; O 0.8001 0.0180 0.9298; O 0.0674 0.0385 0.8504; O 0.8067 0.2927 0.8896; O 0.0495 0.1795 0.9475; O 0.9828 0.2836 0.7997; C 0.0127 0.2310 0.0072; C 0.0362 0.2514 0.7394; C 0.5910 0.1618 0.7454; C 0.7257 0.9974 0.6902; C 0.5928 0.9430 0.7863; C 0.6144 0.8867 0.9604; C 0.8420 0.7972 0.9354; C 0.8099 0.9276 0.0318; C 0.2855 0.1388 0.8591; C 0.2517 0.9132 0.8884; C 0.7060 0.4876 0.8581; C 0.9443 0.4780 0.8994; C 0.1468 0.0801 0.9531; C 0.8860 0.3843 0.7953; C 0.6761 0.0437 0.7536; C 0.7673 0.9085 0.9639; C 0.1874 0.0428 0.8867; C 0.8357 0.4098 0.8616; H 0.1021 0.2731 0.0296; H 0.9710 0.1574 0.0376; H 0.9347 0.3010 0.9978; H 0.1116 0.1780 0.7473; H 0.0823 0.3344 0.7178; H 0.9543 0.2157 0.7093; H 0.5620 0.1999 0.7912; H 0.4984 0.1426 0.7185; H 0.6493 0.2332 0.7202; H 0.6399 0.9726 0.6599; H 0.7906 0.9149 0.6957; H 0.7848 0.0707 0.6668; H 0.6543 0.8586 0.7938; H 0.5038 0.9172 0.7583; H 0.5581 0.9775 0.8318; H 0.5605 0.9712 0.9755; H 0.5837 0.8088 0.9907; H 0.5839 0.8645 0.9124; H 0.8101 0.7837 0.8867; H 0.8204 0.7110 0.9615; H 0.9519 0.8135 0.9359; H 0.9203 0.9395 0.0353; H 0.7811 0.8472 0.0608; H 0.7609 0.0116 0.0507; H 0.3061 0.1157 0.8100; H 0.3828 0.1390 0.8843; H 0.2415 0.2329 0.8613; H 0.3378 0.9094 0.9211; H 0.2890 0.8881 0.8418; H 0.1759 0.8436 0.9027; H 0.6259 0.4339 0.8346; H 0.7223 0.5755 0.8325; H 0.6711 0.5110 0.9054; H 0.9072 0.4944 0.9470; H 0.9694 0.5691 0.8786; H 0.0371 0.4216 0.9019; H 0.0983 0.0004 0.9773; H 0.2334 0.1127 0.9813; H 0.8013 0.3533 0.7654; H 0.9350 0.4656 0.7732"}, "gas": {"Zr(mmp)2(OtBu)2": {"search": "The learned potential OrbMol-v2 relaxed 40 shaken starts, with any groups turned, and no other isomer tried. DFT relaxed the shape that it has in the crystal's start, and the potential's lowest. The second ended lower, by 0.6 kJ/mol.", "ligand_atoms_at_bonding_distance": "Zr has 6 O", "dipole_D": 2.26, "structure_Å": "Zr -0.032 -0.001 0.002; O -1.333 1.398 -0.446; O -1.180 -1.486 0.573; O 0.612 -0.532 -1.854; O 0.758 0.580 1.785; O 1.763 -1.627 0.181; O 1.617 1.745 -0.353; C 1.928 -2.398 1.381; C 1.606 2.522 -1.560; C -2.124 3.568 -1.088; C -3.601 1.539 -1.208; C -2.895 2.456 1.035; C -3.344 -1.782 1.560; C -2.806 -2.656 -0.746; C -1.749 -3.704 1.284; C 2.955 -0.724 -2.434; C 1.208 -2.238 -3.443; C 1.391 2.329 3.311; C 3.128 0.937 2.126; C 1.767 -2.432 -1.014; C 1.686 2.553 0.839; C -2.480 2.232 -0.424; C -2.262 -2.398 0.665; C 1.628 -1.459 -2.194; C 1.736 1.577 2.023; H 2.948 -2.816 1.418; H 1.186 -3.212 1.414; H 1.760 -1.710 2.217; H 0.809 3.282 -1.516; H 1.403 1.821 -2.378; H 2.586 3.010 -1.698; H -1.322 4.072 -0.525; H -2.997 4.240 -1.119; H -1.777 3.397 -2.118; H -4.509 2.162 -1.241; H -3.856 0.578 -0.737; H -3.271 1.341 -2.239; H -3.120 1.494 1.519; H -3.785 3.101 1.103; H -2.073 2.933 1.592; H -2.926 -1.558 2.554; H -4.198 -2.467 1.683; H -3.712 -0.843 1.121; H -3.145 -1.713 -1.201; H -3.651 -3.362 -0.726; H -2.013 -3.077 -1.385; H -0.975 -4.152 0.642; H -2.565 -4.435 1.401; H -1.312 -3.506 2.275; H 2.831 0.002 -3.252; H 3.756 -1.426 -2.717; H 3.263 -0.181 -1.528; H 1.945 -3.016 -3.705; H 1.116 -1.545 -4.292; H 0.229 -2.713 -3.279; H 0.370 2.734 3.248; H 2.094 3.157 3.500; H 1.434 1.635 4.163; H 3.139 0.207 2.949; H 3.902 1.695 2.328; H 3.380 0.414 1.191; H 0.901 -3.121 -0.978; H 2.702 -3.020 -1.059; H 0.775 3.180 0.893; H 2.578 3.205 0.791"}}}, "run_times": ["r²SCAN single point on a molecule, to choose its spin, in VASP (65 atoms): 78 s on 16 vCPUs (AMD EPYC).", "rev-vdW-DF2 relaxation of a crystal and its cell in VASP (260 atoms): 1,775 s on 32 vCPUs (AMD EPYC).", "single points on a crystal, up to r²SCAN+rVV10, in VASP (260 atoms): 688 s on 32 vCPUs (AMD EPYC).", "single points on a crystal, up to PBE0, in VASP (260 atoms): 3,673 s on 32 vCPUs (AMD EPYC).", "rev-vdW-DF2 single point on a molecule in its crystal's shape, in VASP (65 atoms): 178 s on 16 vCPUs (AMD EPYC).", "a search of a molecule's shapes, with the learned potential OrbMol-v2 (65 atoms): 258 s on 8 vCPUs (AMD EPYC).", "rev-vdW-DF2 relaxation of a molecule in VASP, 2 runs (65 atoms): 1,422 to 2,307 s each on 16 vCPUs (AMD EPYC).", "single points on a molecule, up to r²SCAN+rVV10, in VASP (65 atoms): 547 s on 16 vCPUs (AMD EPYC).", "single points on a molecule, up to PBE0, in VASP (65 atoms): 775 s on 16 vCPUs (AMD EPYC)."]}